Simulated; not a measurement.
{"formula": "BaMn4O8", "space_group": "I4/m", "property": "magnetic ground state among collinear orders", "method": {"name": "r²SCAN", "program": "dft", "known_error": "On oxides and halides that come out as metals without a U in our tests, it told rightly whether a magnet has a net moment or is an antiferromagnet in 25 of 44, and gave moments to 32 of 38 that have no magnetic order. Its competing phases and elements may have used any of our builds. Put on one zero, their energies agreed within 0.13 meV per atom in nine of ten, but about one magnetic run in fifty ended in another state."}, "notes": ["The moments are spins alone, and a site's is that within a sphere whose radius is about 0.4 of its atom's shortest bond.", "Plain r²SCAN's moments in the antiferromagnetic metals that we tested were about right where the measured ones are large, but 1 to 2 μB too high where those are about 2 μB or less. Plain r²SCAN also gives moments, small or large, to many metals that have no magnetic order.", "Without a U, r²SCAN can turn an insulating oxide or halide with moments into a metal."], "caution": "Some of these results are doubtful; see the notes after them.", "structure": {"cell": {"a": 9.586, "c": 3.087}, "sites": [["Ba", "2a", 0, 0, 0], ["Mn", "8h", 0.1519, 0.3358, 0], ["O", "8h", 0.0419, 0.6667, 0], ["O", "8h", 0.3058, 0.6506, 0]], "relaxed_in": "r²SCAN", "starting_structure": "a calculated one from the Materials Project"}, "values": {"magnetic_order": "antiferromagnetic", "kind_of_order_is_decided_in_this_method": true, "net_moment_μB_per_formula_unit": 0.0, "site_moments_μB": {"Mn": [2.93, -2.93]}, "list_of_orders": [{"order": "the ground state's order (spins opposed in all of the Mn–Mn pairs at 2.95 Å and none at 3.40 Å)", "energy_meV_per_magnetic_atom": -4.3}, {"order": "parallel spins", "energy_meV_per_magnetic_atom": 0}, {"order": "spins opposed in all of the Mn–Mn pairs at 2.95 Å and half at 3.40 Å", "energy_meV_per_magnetic_atom": 19.7}, {"order": "spins opposed in half of the Mn–Mn pairs at 2.95 Å and half at 3.40 Å", "energy_meV_per_magnetic_atom": 23}]}, "ground_state": {"method": "r²SCAN", "program": "dft", "energy_above_hull_meV_per_atom": 61}, "notes_on_the_results": {"notes": ["By their coarse meshes of k-points, the list's energies can be several meV off.", "In r²SCAN+U the crystal comes out ferromagnetic instead.", "The crystal's relaxation began in space group C2/m with 13 atoms in the primitive cell, and ended within 0.03 Å of the higher symmetry of space group I4/m.", "Another structure of this formula, one from the Materials Project in space group P1, lies 37 meV per atom below the crystal.", "Spins are opposed in all of the Mn–Mn pairs at 2.94 Å and in none at 3.09 Å. The spins form (010) layers 1.8 to 3.0 Å apart, two up and two down.", "This is the lowest state found from 12 collinear starts. The list's distances and energies, per Mn, are from rougher runs with fewer k-points, on the structure relaxed from parallel spins. With the two compared states relaxed and with the full k-points, this state lies 6.2 meV per Mn below parallel spins. The list leaves out further states, from +25 up."]}}